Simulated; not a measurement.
{"formula": "Zr2Cu2Sn", "space_group": "Cmmm", "property": "plasma frequency and Fermi velocity", "method": {"name": "r²SCAN", "program": "The DFT code and BoltzTraP2 26.3.1", "known_error": "In our tests on 28 metals, its plasma frequencies missed the measured ones by 13% in the median and were mostly too high, most of all in the magnets Fe and FeSn, at 1.7 and 2.6 times the measured."}, "notes": ["BoltzTraP2 interpolated the bands from 378 irreducible k-points. The sums over the Fermi surface are at 300 K, without spin–orbit coupling. The plasma frequency is Drude's, unscreened. All electrons are taken to have one mean free path λ, which isn't calculated. Correlations that make electrons heavier are left out."], "structure": {"cell": {"a": 4.22, "b": 13.18, "c": 3.23}, "sites": [["Zr", "4i", 0, 0.1298, 0], ["Cu", "4j", 0, 0.2992, 0.5], ["Sn", "2c", 0.5, 0, 0.5]], "relaxed_in": "r²SCAN", "starting_structure": "a calculated one from the Alexandria database"}, "values": {"plasma_frequency_eV": 3.98, "rms_fermi_velocity_1e5_m_per_s": 3.86, "resistivity_times_mean_free_path_1e-16_ohm_m2": 12.8, "lowest_plasma_frequency_eV": 3.3, "highest_plasma_frequency_eV": 4.83, "resistivity_times_mean_free_path_along_best_axis_1e-16_ohm_m2": 8.88, "resistivity_times_mean_free_path_along_worst_axis_1e-16_ohm_m2": 17.4}, "ground_state": {"method": "r²SCAN", "program": "dft", "energy_above_hull_meV_per_atom": 65, "magnetic_order": "none"}, "notes_on_the_results": {"notes": ["The plasma frequency is 4.83 eV along c, 3.63 along b and 3.30 along a, with a root mean square of 3.98. On their own k-mesh, these sums have 0.73 states per eV and atom at the Fermi level.", "The resistivity times λ is 8.88 × 10⁻¹⁶ Ω m² along c, 15.5 along b and 17.4 along a, with a harmonic mean of 12.8."]}, "run_times": {"this_property": ["r²SCAN single point with band energies, 3 runs (5 atoms, 480 k-points): from 12 s (bands at 156 k-points) to 16 s (bands at 378 k-points) on 4 vCPUs (AMD EPYC), summing to 41 s.", "BoltzTraP2, band interpolation and Boltzmann transport, 2 runs (5 atoms): 3 s (3 bands, 156 irreducible k-points) and 4 s (4 bands, 378 irreducible k-points) on 4 vCPUs (AMD EPYC).", "Together these used 3.2 vCPU-minutes."]}}